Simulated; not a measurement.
{"formula": "Li4SBr2", "space_group": "P4_122", "property": "effective masses", "method": {"name": "r²SCAN without spin–orbit coupling or phonons, as the bare bands' conductivity masses, averaged over each edge's carriers at 300 K", "program": "The DFT code and BoltzTraP2 26.3.1", "known_error": "We have no test on bands as narrow as its holes', whose masses depend strongly on the functional, and whose real carriers often hop as small polarons, while in our tests the electrons' masses of 12 semiconductors were 8% off HSE06's."}, "notes": ["A carrier's mass is the harmonic mean over directions.", "The distance to the next band is the least at one k-point, among the states within 0.1 eV of the edge.", "A density-of-states mass gives the effective density of states at 300 K, and can lie under the conductivity mass where a band isn't parabolic.", "The remaining notes are on the crystal's structure and ground state.", "The gap in r²SCAN is typically 20 to 30% too narrow, by our tests."], "structure": {"cell": {"a": 7.573, "c": 10.623}, "sites": [["Li", "8d", 0.0331, 0.2228, 0.2791], ["Li", "8d", 0.2246, 0.4617, 0.4961], ["S", "4a", 0, 0.7486, 0], ["Br", "4b", 0.5, 0.743, 0], ["Br", "4c", 0.7535, 0.7535, 0.375]], "relaxed_in": "r²SCAN", "starting_structure": "a calculated one from the Alexandria database"}, "values": {"electron_mass_mₑ": 0.43, "electron_masses_by_direction_mₑ": {"in the ab plane": 0.43, "along c": 0.42}, "electron_density_of_states_mass_mₑ": 0.42, "effective_density_of_conduction_states_at_300_K_per_cm3": 6.8e+18, "conduction_bottom_at": "Γ", "distance_to_the_next_conduction_band_eV": 1.42, "hole_mass_mₑ": 4.6, "hole_masses_by_direction_mₑ": {"in the ab plane": 14, "along c": 1.9}, "hole_density_of_states_mass_mₑ": 4.0, "effective_density_of_valence_states_at_300_K_per_cm3": 2e+20, "valence_top_at": "Γ", "distance_to_the_next_valence_band_eV": 0.09}, "ground_state": {"method": "r²SCAN", "program": "dft", "energy_above_hull_meV_per_atom": 57, "magnetic_order": "none"}, "run_times": {"this_property": ["r²SCAN single point with band energies, 6 runs (28 atoms, 3×3×3 k-mesh): from 8 s (bands at 12 k-points) to 1.7 min (bands at 320 k-points) on 16 vCPUs (Intel Xeon), summing to 4.9 min.", "BoltzTraP2, band interpolation and Boltzmann transport (28 atoms, 9 bands, 217 irreducible k-points): 5 s on 4 vCPUs (Intel Xeon).", "Together these used 79 vCPU-minutes."]}}